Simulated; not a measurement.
{"formula": "KBr", "space_group": "Fm-3m", "property": "the electronic and static permittivities, Born charges and optical vibrations at Γ", "method": {"name": "the dielectric response, starting from the crystal as relaxed in PBE+D3", "program": "our DFT code", "run_in": "PBE+D3", "as_run": ["Our DFT code calculated the response to a field and the vibrations at Γ by perturbation theory in PBE+D3, for the relaxed crystal."], "by_quantity": ["birefringence: PBE+D3, of the electrons alone, at long wavelengths; in size", "refractive index: PBE+D3, of the electrons alone, at long wavelengths"], "in_general": "Perturbation theory gives the electronic permittivity and, except in most magnets, the Born charges. Where it can't take the ground state's functional, another stands in. Harmonic vibrations give the ions' part. Against measurements, r²SCAN's electronic permittivity was typically 5% off (HSE06's 2%), at worst 31% high or 66% low, and the top frequency 3%. Across 120 crystals, r²SCAN's static permittivity was typically 4% off below 20, and 21% above. Our DFT code gives the electrons' response and force constants. A repeat uses VASP. Our own scripts take slopes where runs give only forces or Berry phases, impose symmetry and sum rules, find the modes, and apply Gonze and Lee's formulas."}, "notes": ["Our DFT code calculated the response to a field and the vibrations at Γ by perturbation theory in PBE+D3, for the relaxed crystal."], "structure": {"cell": {"a": 6.565}, "sites": [["K", "4a", 0, 0, 0], ["Br", "4b", 0.5, 0.5, 0.5]], "relaxed_in": "PBE+D3", "starting_structure": "a measured one from the Crystallography Open Database"}, "values": {"electronic_permittivity": 2.57, "static_permittivity": 5.0, "refractive_index": 1.604, "birefringence": 0, "lowest_optical_vibration_at_Γ_in_cm⁻¹": 117, "highest_vibration_at_Γ_without_the_longitudinal_shift_in_cm⁻¹": 117, "highest_vibration_at_Γ_with_the_longitudinal_shift_in_cm⁻¹": 163}, "notes_on_the_results": {"notes": ["Electronic permittivity ε∞, with the ions held: 2.57. Well below the gap and above the vibrations, the mean gives a refractive index of 1.604.", "Born charges in e, as means over directions: K +1.12, Br −1.12.", "Static permittivity, with the ions free and the cell held: 5.02. The ions' part comes from the vibration at 117 cm⁻¹, whose kinetic energy is 67% K and 33% Br.", "Optical vibrations at Γ, without the longitudinal shift, in cm⁻¹: 117* (×3). Those marked * are infrared-active. With the field that a long polar wave brings, the highest frequency in any direction is 163 cm⁻¹."]}, "run_times": {"this_calculation": ["Our DFT code, PBE+D3 DFPT Γ-point phonons, permittivity and Born charges with their ground state (2 atoms, 5×5×5 k-mesh, 6×6×6 k-mesh for the field's response in a reduced basis): 9 s on 4 vCPUs (Intel Xeon)."]}}